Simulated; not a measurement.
{"material": "amorphous Zr₆₃Hf₃₇ oxide", "family": "amorphous high-κ oxides", "design": {"base": "Hf", "second": "Zr", "second_percent": 63, "third": null, "third_percent": 0, "fourth": null, "fourth_percent": 0, "nitrogen": 0}, "nominal_atomic_percent": {"Hf": 12.33, "O": 66.67, "Zr": 21.0}, "method": "One cell of this glass, which learned potentials quenched from the melt and DFT then relaxed. One cell's values scatter about the glass's. Springs kept the hot anions from pairing. So fast a quench leaves more disorder than a real glass has, and the composition may really crystallise or unmix. VASP then calculated the cells in r²SCAN+rVV10 at one k-point, without spin. A cell counts as relaxed if no force is over 0.15 eV/Å. A learned potential proposes how the ions follow a strain or a field, and directions in which it slides are pinned. That can leave one cell's modulus a fifth too high. The moduli are Voigt's averages, an upper bound. Neighbours are counted within 1.32 times the cation's usual distance to its three nearest anions, and their means are over the cations. The mean bond length averages each kind of bond's median. The formation energy is from the elements' crystals and molecules, whose runs had their own cutoff and k-meshes, with no correction. The electrons' responses are plain r²SCAN's. The spectrum is of independent electrons on a finer mesh, with the empty bands raised by HSE06's shift. Tauc's line is fitted where α is 30,000 to 200,000 per cm, and no gap is given where it ends well below the cells' lowest transitions. The index is at 633 nm, from ε∞ in a finite field, with that spectrum's dispersion.", "check_against_measurements": {"summary": "Against measurements on dense films and bulk glasses of oxides and oxynitrides, this method's mean error, and its root-mean-square error in a change, were: density 1% low and 5% (45 cases); Young's modulus 18% low and 21% (29 cases); index 1% high and 3% (34 cases); dielectric constant κ 3% low and 37% (76 cases); Tauc gap 13% low and 23% (31 cases, and 1 with no value). Over amorphous materials of all sorts, they were 1% high and 2% for 50 bond lengths, and 1% high and 13% for 53 coordination numbers. No formation energy or thermal conductivity was compared.", "properties": {"density": {"bar": "met", "least_change_taken_as_resolved": "12%"}, "Young's modulus": {"bar": "missed, with an error in a change of 21% (23% among films), against a bar of 11% and 64% for predicting no change", "least_change_taken_as_resolved": "26%"}, "refractive index": {"bar": "missed, with an error in a change of 4.1% among films, against a bar of 3.5% and 19% for predicting no change", "least_change_taken_as_resolved": "7%"}, "dielectric constant κ": {"bar": "missed, with an error in a change of 37% (45% among films), against a bar of 15% and 90% for predicting no change", "least_change_taken_as_resolved": "57%"}, "Tauc gap": {"bar": "missed, with an error in a change of 23%, against a bar of 9% and 39% for predicting no change", "least_change_taken_as_resolved": "26%"}, "mean bond length": {"bar": "missed, with an error in a change of 2.7% among films, against a bar of 2% and 22% for predicting no change", "least_change_taken_as_resolved": "4%"}, "mean coordination number": {"bar": "missed, with an error in a change of 13% (15% among films), against a bar of 10% and 69% for predicting no change", "least_change_taken_as_resolved": "17%"}}}, "known_limit": "In the comparison with measurements, five of nine films with much La or Zr had a calculated κ of 1.6 to 1.8 times the measured one, though two of LaLuO₃ had a third too little. So a rise in κ that comes from adding either may not be real.", "atoms_in_the_cell": {"Hf": 12, "O": 66, "Zr": 21}, "density_g_per_cm3": 7.066, "youngs_modulus_gpa": 144.999, "mean_coordination": 6.606, "mean_bond_length_angstrom": 2.125, "formation_energy_ev_per_atom": -3.685, "static_dielectric_constant": 21.651, "refractive_index": 2.177, "tauc_gap_ev": 5.109, "bulk_modulus_gpa": 132.526, "shear_modulus_gpa": 55.022, "electronic_dielectric_constant": 4.582, "hse06_gap_between_levels_at_gamma_ev": 4.993, "failures": [], "structure_from_the_learned_potential": {"cubic_cell_side_angstrom": 10.649, "positions_angstrom": {"Hf": [[6.242, 4.063, 9.677], [8.484, 3.181, 1.336], [8.672, 1.032, 8.968], [8.36, 0.227, 3.492], [10.422, 0.168, 0.956], [10.504, 8.317, 9.449], [3.038, 1.176, 6.267], [2.835, 6.33, 3.185], [2.456, 9.947, 3.689], [5.395, 8.625, 2.623], [4.687, 6.596, 0.398], [5.243, 1.093, 8.904]], "O": [[10.193, 0.65, 7.632], [9.026, 6.229, 6.86], [7.06, 0.079, 8.141], [9.985, 7.622, 0.881], [3.754, 5.132, 1.773], [4.361, 9.994, 9.699], [2.394, 7.433, 7.311], [9.671, 3.786, 2.838], [6.927, 2.099, 9.736], [6.798, 0.511, 4.947], [0.86, 6.409, 9.763], [0.929, 8.831, 4.536], [6.031, 6.401, 2.104], [9.166, 9.449, 4.692], [5.286, 3.093, 8.082], [1.167, 3.893, 1.291], [9.85, 2.886, 8.726], [7.417, 5.124, 4.143], [2.877, 0.971, 8.359], [4.495, 5.535, 4.382], [4.006, 10.228, 2.195], [1.693, 9.266, 9.792], [2.316, 1.714, 2.036], [2.057, 10.032, 6.536], [9.331, 1.36, 4.991], [7.567, 2.15, 2.842], [7.554, 8.26, 6.72], [3.654, 7.671, 1.766], [8.233, 7.451, 2.849], [6.493, 10.383, 2.613], [0.863, 5.254, 7.296], [4.289, 4.753, 10.042], [9.533, 10.055, 9.906], [10.54, 8.551, 7.438], [6.171, 8.268, 4.546], [4.091, 1.746, 10.586], [9.184, 1.692, 0.23], [10.076, 1.262, 2.571], [4.658, 2.822, 2.369], [10.185, 3.889, 5.448], [2.014, 4.152, 3.794], [1.418, 0.933, 4.58], [6.04, 3.073, 4.525], [2.084, 6.299, 5.139], [8.923, 5.161, 0.655], [4.0, 0.366, 4.585], [6.025, 6.036, 6.55], [1.495, 2.516, 6.77], [6.18, 8.366, 0.752], [6.641, 3.991, 1.05], [6.415, 6.233, 9.958], [4.861, 0.54, 6.999], [9.872, 6.875, 4.603], [0.98, 6.603, 2.482], [3.755, 3.011, 5.677], [3.631, 5.159, 7.002], [1.252, 1.092, 10.499], [9.123, 9.679, 2.033], [7.714, 3.472, 6.444], [1.322, 9.783, 1.95], [8.566, 7.588, 9.488], [3.576, 8.168, 4.167], [4.742, 8.582, 7.032], [3.627, 7.259, 9.477], [2.064, 3.753, 9.477], [7.764, 4.748, 8.57]], "Zr": [[2.588, 5.671, 8.728], [0.857, 2.65, 3.081], [4.099, 7.018, 5.939], [6.32, 9.817, 6.332], [10.612, 10.508, 5.834], [2.965, 0.01, 0.451], [8.419, 3.214, 4.569], [3.048, 9.204, 8.222], [10.208, 8.178, 3.013], [3.146, 3.293, 0.89], [7.817, 7.144, 0.83], [5.514, 3.991, 6.283], [2.066, 4.233, 5.785], [5.663, 4.546, 2.96], [7.805, 6.989, 4.866], [0.433, 7.061, 6.213], [5.412, 1.267, 3.446], [0.192, 5.637, 0.863], [9.434, 4.251, 7.302], [7.414, 6.757, 8.096], [1.171, 2.13, 8.749]]}}, "structure_relaxed_by_dft": {"cubic_cell_side_angstrom": 10.632, "positions_angstrom": {"Hf": [[6.226, 4.075, 9.656], [8.443, 3.173, 1.314], [8.669, 1.028, 8.97], [8.346, 0.211, 3.476], [10.414, 0.15, 0.962], [10.495, 8.29, 9.432], [3.032, 1.181, 6.268], [2.83, 6.32, 3.176], [2.455, 9.924, 3.714], [5.389, 8.603, 2.626], [4.673, 6.603, 0.387], [5.26, 1.091, 8.91]], "O": [[10.193, 0.65, 7.633], [9.007, 6.236, 6.836], [7.052, 0.1, 8.137], [9.988, 7.607, 0.874], [3.744, 5.134, 1.758], [4.357, 9.985, 9.691], [2.393, 7.427, 7.289], [9.639, 3.757, 2.813], [6.933, 2.117, 9.756], [6.792, 0.521, 4.932], [0.854, 6.394, 9.738], [0.921, 8.8, 4.545], [6.007, 6.417, 2.105], [9.142, 9.415, 4.672], [5.288, 3.083, 8.07], [1.156, 3.87, 1.291], [9.821, 2.879, 8.707], [7.399, 5.11, 4.133], [2.841, 0.934, 8.342], [4.484, 5.531, 4.363], [4.004, 10.213, 2.213], [1.683, 9.252, 9.795], [2.321, 1.694, 2.046], [2.077, 10.007, 6.486], [9.317, 1.35, 4.992], [7.552, 2.133, 2.824], [7.551, 8.274, 6.723], [3.643, 7.675, 1.763], [8.21, 7.44, 2.849], [6.482, 10.353, 2.609], [0.862, 5.257, 7.276], [4.279, 4.757, 10.011], [9.537, 10.037, 9.885], [10.537, 8.547, 7.429], [6.143, 8.255, 4.559], [4.081, 1.746, 10.551], [9.189, 1.682, 0.245], [10.067, 1.222, 2.591], [4.649, 2.82, 2.343], [10.171, 3.884, 5.426], [2.022, 4.131, 3.781], [1.417, 0.934, 4.581], [6.014, 3.059, 4.502], [2.092, 6.287, 5.121], [8.901, 5.156, 0.643], [4.005, 0.357, 4.598], [6.039, 6.031, 6.514], [1.49, 2.523, 6.765], [6.157, 8.36, 0.743], [6.611, 4.008, 1.046], [6.401, 6.231, 9.935], [4.852, 0.546, 7.009], [9.86, 6.839, 4.579], [0.979, 6.578, 2.481], [3.75, 3.007, 5.665], [3.646, 5.155, 6.985], [1.255, 1.097, 10.495], [9.083, 9.646, 1.998], [7.695, 3.459, 6.433], [1.314, 9.747, 1.974], [8.554, 7.588, 9.477], [3.569, 8.154, 4.162], [4.75, 8.562, 7.054], [3.601, 7.262, 9.464], [2.049, 3.753, 9.462], [7.755, 4.753, 8.549]], "Zr": [[2.578, 5.661, 8.701], [0.846, 2.635, 3.079], [4.109, 7.014, 5.924], [6.301, 9.815, 6.318], [10.592, 10.487, 5.833], [2.96, 0.002, 0.47], [8.406, 3.195, 4.558], [3.049, 9.198, 8.215], [10.197, 8.159, 3.003], [3.14, 3.286, 0.883], [7.807, 7.153, 0.835], [5.512, 3.983, 6.261], [2.065, 4.227, 5.768], [5.654, 4.55, 2.945], [7.799, 6.976, 4.877], [0.447, 7.068, 6.179], [5.391, 1.261, 3.431], [0.19, 5.618, 0.855], [9.413, 4.26, 7.286], [7.39, 6.769, 8.088], [1.158, 2.117, 8.74]]}}, "run_times": ["melt and quench on the learned potential PET-MAD-S 1.6 (with VASP's single points, to correct its pressure), 6 runs (99 to 102 atoms): 5,651 to 7,674 s each on 4 vCPUs (AMD EPYC, Intel Xeon).", "r²SCAN+rVV10 relaxation in VASP, 6 runs (99 to 102 atoms): 286 to 479 s each on 16 vCPUs (AMD EPYC).", "r²SCAN response to a field in VASP, 4 runs (99 to 102 atoms): 1,575 to 2,517 s each on 16 vCPUs (AMD EPYC).", "r²SCAN+rVV10 force constants in VASP, 4 runs (99 to 102 atoms): 413 to 582 s each on 16 vCPUs (AMD EPYC, Intel Xeon).", "r²SCAN+rVV10 elastic constants in VASP, 6 runs (99 to 102 atoms): 880 to 1,472 s each on 16 vCPUs (AMD EPYC, Intel Xeon).", "HSE06 levels in VASP, 4 runs (99 to 102 atoms): 322 to 346 s each on 16 vCPUs (AMD EPYC).", "r²SCAN optical spectrum in VASP, 4 runs (99 to 102 atoms): 559 to 1,189 s each on 16 vCPUs (AMD EPYC, Intel Xeon)."]}